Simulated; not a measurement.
{"formula": "ZrNi6In", "space_group": "P4/mmm", "property": "optical response and colour of a metal", "method": {"name": "r²SCAN", "program": "dft", "known_error": "In our tests on 21 metals, its reflectance near 633 nm missed the measured one by 4 percentage points in the median, but by 19 to 28 in copper, TiN and AuAl₂, and in an earlier test by 38 in VN."}, "notes": ["The spectrum is that of independent particles, without local fields or spin–orbit coupling. The free electrons' damping isn't calculated, but taken as 0.1 eV. The transitions between bands are smeared by 0.1 eV, and their lifetimes, which would smooth peaks and dips, are left out.", "A reflectance is a flat surface's at normal incidence, and the colour is that of its mirror reflection in daylight. They and ε are means over polarisations. The film is free-standing and has that mean ε, and the sunlight is AM1.5G. The sphere is far smaller than the wavelength, and a value for a range is a mean over photon energy.", "These are the figures of the magnetic order that is given, and can change much with that order. The plasma energy and colour can be far off if the moments are false.", "The lowest plasmon is taken as the first energy at which ε₁ rises through zero with an ε₂ under 2, or under 5 if that zero is sharp. The strongest peak of energy loss can lie far higher. Over 8 eV ε₁ often grazes zero, so the plasmon can be many eV wide, and another zero could have counted. Its energy hasn't been tested against measurement."], "caution": "The crystal's structure or ground state is in some doubt; see the notes after the results.", "structure": {"cell": {"a": 3.718, "c": 7.347}, "sites": [["Zr", "1a", 0, 0, 0], ["Ni", "1c", 0.5, 0.5, 0], ["Ni", "1d", 0.5, 0.5, 0.5], ["Ni", "4i", 0, 0.5, 0.2505], ["In", "1b", 0, 0, 0.5]], "relaxed_in": "r²SCAN", "starting_structure": "a guess, made by putting other elements into a known structure and scaling its cell"}, "values": {"unscreened_plasma_energy_of_free_electrons_eV": 3.0, "least_unscreened_plasma_energy_over_polarisations_eV": 2.77, "polarisation_of_plasmon_and_onset": "across c", "lowest_plasmon_eV": 14.53, "interband_onset_eV": null, "reflectance_percent": {"450 nm": 51, "550 nm": 61, "633 nm": 70, "650 nm": 70}, "permittivity_at_633_nm": {"ε1": -15, "ε2": 29}, "interband_ε2": {"0.5 eV": 38, "0.75 eV": 46, "1 eV": 51, "1.25 eV": 49, "1.5 eV": 45, "2 eV": 26, "3 eV": 15, "5 eV": 6.8}, "plasmonic_quality_−ε1/ε2_at_633_nm": 0.52, "colour_CIELAB": {"L*": 83, "a*": 0, "b*": 10, "C*": 10}, "sunlight_absorbed_by_an_opaque_piece_percent": 37, "daylight_through_a_10_nm_film_percent": 20, "width_of_hyperbolic_range_eV": 0.0, "absorption_of_a_small_sphere_in_water_um2_per_um3": {"400 to 700 nm": 15, "700 to 1350 nm": 2.8}, "mean_interband_ε2_from_800_to_2500_nm": 47}, "ground_state": {"method": "r²SCAN", "program": "dft", "energy_above_hull_meV_per_atom": 45, "magnetic_order": "ferromagnetic", "kind_of_order_is_decided_in_this_method": false}, "notes_on_the_results": {"notes": ["The free electrons' plasma energy is 3.00 eV (3.1 across c and 2.8 along c). The plasmon is given for light polarised across c, where the crystal conducts best. That polarisation's ε₁ first rises through zero at 0.37 eV, but with an ε₂ of 43 that is too damped to count as a plasmon. The lowest zero that is sharp, or has little loss, is the plasmon at 14.53 eV.", "Up to 8 eV, the mean ε₂ of the transitions between bands has a local peak of 52 at 1.1 eV. For light polarised across c, the ε₂ of the transitions between bands is already over 1 at 0.3 eV, the lowest energy that is looked at, so no onset is given. A clear window, in which it stays under 1 just above the plasmon, is looked for only where the plasmon lies under 5 eV.", "At 633 nm, depending on the polarisation, it reflects 67% across c and 75% along c, a contrast of 8 points.", "The absorption of a small sphere of it in water has no strong, clear peak between 0.5 and 5 eV, but rises to 79 μm² per μm³ by 5 eV. The sphere's plasmon needs ε₁ near −3.5 and a small ε₂.", "From 3.29 eV to 3.79 eV, ε₁ is negative for one polarisation and positive for another, and that is the widest of several such stretches. But to count as hyperbolic it has to be larger in size than ε₂ in both, and no such range is 0.05 eV wide. Within that stretch it comes nearest at 3.56 eV, where ε is −3.0 + 15i across c and 1.7 + 13i along c.", "The remaining notes are on the crystal's structure and ground state.", "The magnetic order is undecided, since the lowest states are too close to rank with confidence. DFT often gives a metal weak moments that the real one lacks, so this one's may not be real."]}, "run_times": {"this_property": ["r²SCAN single point with independent-particle optics (8 atoms, 968 k-points, 484-point k-mesh for the optics, 137 bands, k·p interpolation between the k-points, spin-polarised): 3.1 min on 4 vCPUs (Intel Xeon)."]}}